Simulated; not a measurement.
{"formula": "BaAu11Zn", "space_group": "C2/m", "property": "optical response and colour of a metal", "method": {"name": "r²SCAN", "program": "dft", "known_error": "In our tests on 21 metals, its reflectance near 633 nm missed the measured one by 4 percentage points in the median, but by 19 to 28 in copper, TiN and AuAl₂, and in an earlier test by 38 in VN."}, "notes": ["The spectrum is that of independent particles, without local fields or spin–orbit coupling. The free electrons' damping isn't calculated, but taken as 0.1 eV. The transitions between bands are smeared by 0.1 eV, and their lifetimes, which would smooth peaks and dips, are left out.", "A reflectance is a flat surface's at normal incidence, and the colour is that of its mirror reflection in daylight. They and ε are means over polarisations. The film is free-standing and has that mean ε, and the sunlight is AM1.5G. The sphere is far smaller than the wavelength, and a value for a range is a mean over photon energy.", "r²SCAN puts the filled d bands of Au too high, so any transitions from them begin too low, in a true metal by some tenths of an eV.", "The lowest plasmon is taken as the first energy at which ε₁ rises through zero with an ε₂ under 2, or under 5 if that zero is sharp."], "structure": {"cell": {"a": 5.518, "b": 13.129, "c": 7.314, "beta": 107.44}, "sites": [["Ba", "2a", 0, 0, 0], ["Au", "2c", 0, 0, 0.5], ["Au", "4e", 0.25, 0.25, 0], ["Au", "8j", 0.0869, 0.3908, 0.2342], ["Au", "8j", 0.1402, 0.1792, 0.3496], ["Zn", "2d", 0, 0.5, 0.5]], "relaxed_in": "r²SCAN", "starting_structure": "a calculated one from the Alexandria database"}, "values": {"unscreened_plasma_energy_of_free_electrons_eV": 4.94, "least_unscreened_plasma_energy_over_polarisations_eV": 4.52, "polarisation_of_plasmon_and_onset": "in the direction in which the crystal conducts best", "lowest_plasmon_eV": null, "interband_onset_eV": null, "reflectance_percent": {"450 nm": 49, "550 nm": 61, "633 nm": 71, "650 nm": 72}, "permittivity_at_633_nm": {"ε1": -12, "ε2": 12}, "interband_ε2": {"0.5 eV": 80, "0.75 eV": 55, "1 eV": 43, "1.25 eV": 36, "1.5 eV": 23, "2 eV": 11, "3 eV": 7.8, "5 eV": 5.3}, "plasmonic_quality_−ε1/ε2_at_633_nm": 1.1, "colour_CIELAB": {"L*": 83, "a*": 3, "b*": 12, "C*": 13}, "sunlight_absorbed_by_an_opaque_piece_percent": 32, "daylight_through_a_10_nm_film_percent": 38, "width_of_hyperbolic_range_eV": 0.0, "absorption_of_a_small_sphere_in_water_um2_per_um3": {"400 to 700 nm": 27, "700 to 1350 nm": 3.6}, "mean_interband_ε2_from_800_to_2500_nm": 44}, "ground_state": {"method": "r²SCAN", "program": "dft", "energy_above_hull_meV_per_atom": 14, "magnetic_order": "none"}, "notes_on_the_results": {"notes": ["The free electrons' plasma energy is 4.94 eV (5.3 at 34° from c, 5.0 along b and 4.5 at 52° from a). The plasmon is given for light polarised in the direction in which the crystal conducts best. That polarisation's ε₁ first rises through zero at 5.93 eV, but with an ε₂ of 3.6 that is too damped to count as a plasmon. With such a loss a zero counts only if its width is under a fifth of its energy, and this one's width is 4.02 eV. That polarisation has no plasmon up to 21 eV.", "For light polarised in the direction in which the crystal conducts best, the ε₂ of the transitions between bands is already over 1 at 0.3 eV, the lowest energy that is looked at, so no onset is given.", "At 633 nm, depending on the polarisation, the reflectance runs from 69 to 73%, a contrast of 4 points.", "The absorption of a small sphere of it in water has no strong, clear peak between 0.5 and 5 eV, but rises to 82 μm² per μm³ by 5 eV. The sphere's plasmon needs ε₁ near −3.5 and a small ε₂.", "From 5.90 eV to 6.38 eV, ε₁ is negative for one polarisation and positive for another. But to count as hyperbolic it has to be larger in size than ε₂ in both, and no such range is 0.05 eV wide. Within that stretch it comes nearest at 6.12 eV, where ε is −0.32 + 3.4i at 31° from a and 0.35 + 3.6i at 13° from c."]}, "run_times": {"this_property": ["r²SCAN single point with independent-particle optics (13 atoms, 240 k-points, 195 bands, k·p interpolation between the k-points): 1.7 min on 16 vCPUs (AMD EPYC)."]}}